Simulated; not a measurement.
{"material": "amorphous SiO₂/largely crystalline HfO₂ with an oxide layer of 75% Sm and 25% Ti", "family": "dipole layers between amorphous silica and largely crystalline hafnia", "design": {"dopant": "Ti", "codopant": "Sm", "share": 75}, "added_cations_1e14_per_cm2": {"Sm": 5.44, "Ti": 1.81}, "method": "Learned potentials made this structure. NEP89 quenched the two films, and PET-MAD relaxed them, and then, with every mass set to 25 u, melted the middle of the stack at 5000 K, held it at 3200 K for 4.5 ps, cooled it to 1400 K in 9 ps and then to 100 K, and relaxed it. r²SCAN in our DFT code at 500 eV (PAW, Γ point, dipole correction) then relaxed it for up to 12 steps, towards 0.12 eV/Å. Atoms tagged 0 stayed where the potentials put them, and those tagged 2 moved as one body. The undoped stacks' and crystalline oxides' values were calculated beforehand in our DFT code, with the same PAW files. A threshold shift is the vacuum step of a blank, which is the same stack with a layer of HfO₂, less this stack's. The learned potential is poor for open 4f shells, so it melted Y in place of Sm, and only the DFT relaxation tells the two apart. There Sm is trivalent, with its 4f electrons held in the core, so their levels are left out of the gap.", "check_against_measurements": "This method missed its check: for six elements, differences between mean shifts were 0.32 V off, where 0.25 was allowed and predicting no change gives 0.44. That supports a large change's direction, and not its size. The other quantities are unchecked. No measured shift was compared for Sm. Measured with Ti alone, in other stacks: about +0.25 V for 1 nm of its oxide (Maeng et al., Applied Physics Letters 96, 082905, 2010).", "limits": "There is no silicon channel, gate metal or fixed charge, and the layer was put at the interface by hand. The potentials have no explicit long-range electrostatics. PET-MAD's energies favour large dipoles more than r²SCAN's do, so it probably exaggerates differences between layers. The slab's free faces can set its gap. The melt's height is fixed by an assumed volume for each oxide, which the added thickness mostly repeats.", "note": "This is one small glass. Its step scatters from glass to glass by 0.6 to 1.2 V, depending on the layer, so only the mean of many is a prediction. A state's shares are as our DFT code divides it among the atoms, and another division would give other shares.", "caution": "Some of these results are doubtful; see the notes after them.", "zero_of_the_shifts": "The blank only adds HfO₂ to HfO₂, which should shift nothing, yet its vacuum step lies 0.26 ± 0.05 V from that of the stack with no layer, for an unknown cause. So the zero of these shifts is unsure by about that much, and those from the blank were mostly more negative than the measured ones.", "threshold_shift_of_all_cells_V": {"mean": -0.375, "standard_error": 0.073, "cells": 128, "mean_from_the_stack_with_no_layer": -0.11}, "r2SCAN": {"vacuum_step_hafnia_less_silica_eV": -1.429, "slab_gap_eV": 3.792, "highest_filled_state_shares": {"Si": 0.0, "O": 0.94, "Hf": 0.05, "Sm": 0.01, "Ti": 0.0}, "lowest_empty_state_shares": {"Si": 0.01, "O": 0.23, "Hf": 0.03, "Sm": 0.03, "Ti": 0.71}, "threshold_shift_V": -0.593, "largest_force_left_eV_per_angstrom": 0.053, "dopants": {"Sm": {"effective_coordination_number": 6.04, "oxygen_bond_angstrom": 2.345, "share_of_its_oxygens_on_Si": 0.37, "share_of_its_oxygens_on_Hf": 0.77}, "Ti": {"effective_coordination_number": 3.77, "oxygen_bond_angstrom": 1.814, "share_of_its_oxygens_on_Si": 0.5, "share_of_its_oxygens_on_Hf": 0.5}}, "Si_O_Si_bridges": 39, "oxygens_on_one_Si": 18, "O_O_bonds": 0}, "structure_from_the_learned_potentials": {"cell_angstrom": [10.5, 10.5, 29.0], "elements": "Si O Si O Si O Si Si O O O Si O Si O O O Si O O O O Si O Si O O O O Si O O O O O O Si Si Si Si Si O O O O O Si O O O O O O O O O Si O O O Si Si O O O Si O Si O O Si Si O O Hf Hf O O Hf O Hf O O O O Hf Hf O Hf O Hf O O Hf O O O O O Hf O Hf O O O O Hf O O O O Hf O O Hf O O Hf Hf O O Hf O Hf Hf O Hf O O O Hf O O O Hf O O O O O O Hf Hf O Sm O O Ti Sm O O Sm O O O Sm Sm O O O O Sm O Ti O", "tags": "010100001111110111111101100110010010111010000111100000100001010011010010121221122121122112221112211121211111221211112211122212121221221222121222111111111111111111111", "positions_angstrom": [[3.743, 9.258, 7.156], [2.179, 1.022, 12.647], [0.996, 9.025, 6.314], [3.791, 1.453, 10.673], [5.669, 6.847, 7.322], [3.729, 0.395, 7.369], [1.188, 6.043, 5.995], [9.689, 3.949, 5.763], [9.232, 9.295, 12.429], [2.105, 6.284, 12.416], [7.619, 3.566, 12.459], [8.678, 1.52, 9.248], [1.367, 7.59, 10.125], [1.48, 3.657, 10.584], [6.398, 7.084, 8.747], [7.592, 7.233, 12.941], [7.072, 0.303, 12.643], [9.286, 8.551, 16.687], [0.414, 4.541, 9.74], [8.863, 0.637, 10.619], [7.07, 5.022, 19.621], [1.23, 2.071, 10.345], [3.985, 4.706, 6.116], [8.648, 7.363, 15.81], [2.257, 0.976, 11.005], [5.349, 4.508, 5.19], [6.988, 3.467, 7.024], [8.359, 3.011, 9.906], [1.51, 8.742, 12.53], [10.188, 5.199, 8.429], [9.614, 4.097, 7.391], [9.506, 1.09, 13.366], [8.946, 6.193, 8.713], [3.477, 3.138, 6.354], [1.24, 3.798, 12.199], [4.702, 2.614, 8.436], [6.438, 0.31, 14.144], [8.73, 7.782, 11.99], [4.321, 2.837, 9.99], [4.295, 1.884, 7.052], [7.253, 3.759, 10.871], [2.595, 9.152, 6.006], [4.532, 5.652, 7.366], [8.241, 4.316, 5.058], [0.747, 9.041, 7.925], [3.072, 3.904, 10.192], [5.574, 4.676, 19.102], [8.11, 7.878, 10.496], [10.113, 6.93, 11.937], [8.18, 1.117, 6.02], [0.695, 7.567, 5.648], [9.844, 1.242, 8.029], [0.072, 10.287, 5.826], [0.232, 5.026, 5.177], [1.859, 10.141, 10.197], [2.716, 5.594, 5.591], [6.854, 4.629, 5.872], [5.634, 1.477, 6.239], [7.288, 1.22, 8.43], [5.706, 3.265, 10.704], [9.772, 1.103, 6.378], [8.653, 0.326, 12.219], [5.046, 8.304, 6.819], [3.22, 8.6, 8.549], [7.28, 5.331, 10.518], [7.67, 6.607, 9.61], [6.85, 6.189, 6.382], [1.76, 8.86, 9.21], [0.929, 5.877, 7.606], [10.278, 2.436, 5.579], [1.164, 7.432, 11.734], [7.044, 1.832, 6.934], [6.748, 8.234, 19.768], [3.07, 3.066, 21.929], [5.782, 10.023, 19.568], [1.821, 6.558, 23.516], [5.924, 4.813, 23.94], [9.752, 4.711, 20.379], [2.391, 9.74, 19.898], [0.674, 4.809, 23.942], [1.821, 3.061, 23.516], [4.242, 0.838, 20.069], [8.319, 3.06, 21.93], [3.394, 1.454, 16.259], [8.812, 1.203, 17.779], [9.733, 8.308, 22.412], [7.071, 3.061, 23.516], [2.513, 4.398, 14.839], [4.116, 1.925, 18.121], [0.677, 8.309, 23.936], [4.483, 8.313, 22.411], [5.598, 10.062, 22.126], [4.481, 4.88, 20.31], [8.085, 6.849, 19.826], [3.57, 3.851, 17.244], [0.676, 1.311, 23.939], [8.318, 6.564, 21.929], [9.853, 1.561, 20.353], [0.688, 1.306, 15.93], [3.572, 5.711, 16.514], [3.117, 4.814, 23.888], [0.61, 6.518, 18.572], [0.347, 6.557, 22.126], [2.217, 9.498, 15.354], [2.642, 6.836, 17.819], [9.529, 8.26, 20.255], [9.09, 10.246, 19.48], [0.307, 8.185, 17.248], [0.349, 3.061, 22.125], [3.068, 10.06, 21.928], [1.709, 7.863, 19.879], [9.734, 4.809, 22.413], [5.754, 3.131, 18.627], [9.126, 6.236, 18.13], [9.098, 1.391, 15.881], [10.383, 5.554, 14.349], [8.368, 1.314, 23.887], [1.82, 10.059, 23.513], [9.38, 5.363, 16.023], [2.229, 2.258, 18.85], [9.746, 9.802, 15.712], [9.734, 1.311, 22.412], [5.926, 1.311, 23.941], [7.07, 6.562, 23.515], [1.237, 10.079, 16.951], [3.118, 8.311, 23.886], [3.396, 6.583, 19.722], [3.118, 1.313, 23.881], [4.979, 5.878, 18.148], [8.365, 4.812, 23.884], [4.483, 4.812, 22.412], [0.785, 5.363, 16.881], [8.369, 8.312, 23.888], [8.318, 10.062, 21.93], [0.887, 3.335, 19.987], [5.597, 3.061, 22.127], [3.068, 6.561, 21.929], [5.926, 8.314, 23.938], [8.416, 9.088, 17.907], [0.345, 10.06, 22.126], [4.842, 0.526, 14.148], [4.486, 1.311, 22.41], [7.072, 10.061, 23.517], [5.597, 6.563, 22.124], [0.744, 10.165, 13.749], [9.318, 3.354, 15.766], [2.964, 9.811, 17.981], [1.374, 5.056, 13.498], [4.322, 9.671, 15.996], [4.192, 8.465, 20.215], [6.552, 9.452, 15.027], [1.403, 3.194, 16.856], [7.39, 5.054, 15.178], [5.317, 3.481, 14.067], [7.296, 0.738, 19.833], [8.245, 2.913, 19.482], [6.7, 7.21, 14.791], [7.2, 1.607, 14.916], [10.32, 3.326, 18.379], [0.631, 10.264, 18.991], [5.384, 0.192, 17.741], [3.53, 2.24, 14.175], [1.799, 5.166, 19.651], [7.041, 3.507, 14.192], [4.62, 7.164, 15.609]]}, "structure_after_r2SCAN": {"cell_angstrom": [10.5, 10.5, 29.0], "elements": "Si O Si O Si O Si Si O O O Si O Si O O O Si O O O O Si O Si O O O O Si O O O O O O Si Si Si Si Si O O O O O Si O O O O O O O O O Si O O O Si Si O O O Si O Si O O Si Si O O Hf Hf O O Hf O Hf O O O O Hf Hf O Hf O Hf O O Hf O O O O O Hf O Hf O O O O Hf O O O O Hf O O Hf O O Hf Hf O O Hf O Hf Hf O Hf O O O Hf O O O Hf O O O O O O Hf Hf O Sm O O Ti Sm O O Sm O O O Sm Sm O O O O Sm O Ti O", "tags": "010100001111110111111101100110010010111010000111100000100001010011010010121221122121122112221112211121211111221211112211122212121221221222121222111111111111111111111", "positions_angstrom": [[3.743, 9.258, 7.156], [2.04, 1.015, 12.488], [0.996, 9.025, 6.314], [3.791, 1.491, 10.674], [5.669, 6.847, 7.322], [3.729, 0.395, 7.369], [1.188, 6.043, 5.995], [9.689, 3.949, 5.763], [9.166, 9.291, 12.368], [2.061, 6.22, 12.3], [7.655, 3.536, 12.402], [8.68, 1.534, 9.222], [1.344, 7.546, 10.032], [1.511, 3.667, 10.521], [6.398, 7.084, 8.747], [7.575, 7.148, 12.79], [6.931, 0.224, 12.47], [9.02, 8.461, 16.516], [0.421, 4.579, 9.751], [8.843, 0.633, 10.574], [6.826, 5.039, 19.404], [1.278, 2.106, 10.151], [3.985, 4.706, 6.116], [8.428, 7.255, 15.638], [2.236, 0.993, 10.877], [5.349, 4.508, 5.19], [6.988, 3.467, 7.024], [8.379, 3.03, 9.864], [1.58, 8.716, 12.38], [10.188, 5.199, 8.429], [9.614, 4.097, 7.391], [9.297, 1.094, 13.317], [8.946, 6.193, 8.713], [3.477, 3.138, 6.354], [1.276, 3.694, 12.144], [4.702, 2.614, 8.436], [6.256, 0.231, 13.959], [8.718, 7.771, 11.909], [4.34, 2.867, 9.98], [4.295, 1.884, 7.052], [7.28, 3.776, 10.833], [2.595, 9.152, 6.006], [4.532, 5.652, 7.366], [8.241, 4.316, 5.058], [0.747, 9.041, 7.925], [3.106, 3.947, 10.178], [5.34, 4.666, 18.88], [8.133, 7.925, 10.409], [10.112, 6.939, 11.876], [8.18, 1.117, 6.02], [0.695, 7.567, 5.648], [9.844, 1.242, 8.029], [0.072, 10.287, 5.826], [0.232, 5.026, 5.177], [1.842, 10.15, 10.11], [2.716, 5.594, 5.591], [6.854, 4.629, 5.872], [5.634, 1.477, 6.239], [7.288, 1.22, 8.43], [5.732, 3.29, 10.668], [9.772, 1.103, 6.378], [8.525, 0.302, 12.14], [5.046, 8.304, 6.819], [3.22, 8.6, 8.549], [7.3, 5.352, 10.516], [7.675, 6.619, 9.591], [6.85, 6.189, 6.382], [1.757, 8.841, 9.18], [0.929, 5.877, 7.606], [10.278, 2.436, 5.579], [1.167, 7.406, 11.638], [7.044, 1.832, 6.934], [6.524, 8.216, 19.647], [2.861, 3.02, 21.722], [5.559, 10.002, 19.411], [1.612, 6.512, 23.308], [5.715, 4.766, 23.732], [9.574, 4.694, 20.174], [2.166, 9.712, 19.73], [0.466, 4.763, 23.734], [1.613, 3.014, 23.308], [4.049, 0.831, 19.909], [8.11, 3.013, 21.722], [3.204, 1.482, 16.053], [8.65, 1.064, 17.59], [9.524, 8.262, 22.204], [6.862, 3.014, 23.308], [2.36, 4.437, 14.705], [3.91, 1.902, 17.932], [0.468, 8.263, 23.728], [4.275, 8.266, 22.204], [5.389, 10.016, 21.918], [4.27, 4.831, 20.106], [7.853, 6.833, 19.618], [3.368, 3.849, 17.115], [0.467, 1.264, 23.731], [8.109, 6.517, 21.721], [9.671, 1.498, 20.154], [0.482, 1.153, 15.726], [3.231, 5.707, 16.37], [2.908, 4.768, 23.68], [0.395, 6.494, 18.467], [0.138, 6.511, 21.918], [1.971, 9.331, 15.264], [2.406, 6.907, 17.689], [9.341, 8.177, 20.04], [8.859, 10.19, 19.286], [0.036, 8.107, 17.088], [0.14, 3.014, 21.918], [2.859, 10.014, 21.72], [1.491, 7.842, 19.742], [9.525, 4.762, 22.205], [5.551, 3.122, 18.403], [8.925, 6.136, 17.945], [8.904, 1.294, 15.686], [10.206, 5.452, 14.205], [8.159, 1.268, 23.68], [1.611, 10.013, 23.305], [9.215, 5.299, 15.913], [2.029, 2.198, 18.689], [9.464, 9.71, 15.553], [9.525, 1.265, 22.204], [5.717, 1.264, 23.733], [6.861, 6.515, 23.307], [0.974, 9.963, 16.824], [2.909, 8.264, 23.678], [3.193, 6.556, 19.539], [2.909, 1.266, 23.673], [4.734, 5.882, 17.955], [8.156, 4.766, 23.676], [4.275, 4.766, 22.205], [0.66, 5.378, 16.714], [8.16, 8.265, 23.68], [8.109, 10.016, 21.722], [0.694, 3.292, 19.799], [5.388, 3.015, 21.919], [2.86, 6.515, 21.721], [5.718, 8.267, 23.731], [8.147, 8.949, 17.758], [0.136, 10.013, 21.918], [4.671, 0.475, 13.934], [4.277, 1.264, 22.202], [6.863, 10.015, 23.309], [5.388, 6.516, 21.917], [0.624, 10.128, 13.619], [9.151, 3.266, 15.644], [2.733, 9.859, 17.823], [1.227, 5.043, 13.374], [4.117, 9.58, 15.835], [3.975, 8.447, 20.013], [6.382, 9.364, 14.817], [1.207, 3.104, 16.624], [7.247, 4.946, 15.106], [5.258, 3.523, 13.825], [7.087, 0.696, 19.646], [8.018, 2.895, 19.241], [6.435, 7.052, 14.572], [6.996, 1.521, 14.758], [10.128, 3.29, 18.192], [0.396, 10.186, 18.828], [5.182, 0.181, 17.583], [3.396, 2.305, 13.92], [1.613, 5.118, 19.456], [6.961, 3.433, 14.088], [4.303, 7.101, 15.43]]}, "notes_on_the_results": {"known_limit": "Where our DFT code holds a lanthanide's 4f shell in the core, it uses pslibrary's PAW files with an added f projector. That projector was set by agreement with VASP, so a repeat in VASP isn't wholly independent. "}, "run_times": ["melt and quench of 2 cells with the learned potential PET-MAD, 64 runs (165 atoms): 2,816 to 5,030 s each on 4 vCPUs (AMD EPYC, Intel Xeon).", "r²SCAN relaxation in our DFT code, 128 runs (165 atoms): 167 to 1,316 s each on 16 vCPUs (AMD EPYC, Intel Xeon).", "HSE06 single point in our DFT code, 4 runs (165 atoms): 504 to 948 s each on 16 vCPUs (AMD EPYC, Intel Xeon)."]}